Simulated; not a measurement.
{"formula": "Ga2TiF6", "space_group": "P-3m1", "property": "one free layer's structure and bands, and the energy to peel it off the crystal", "method": {"name": "r²SCAN+U+rVV10 (U = 1.4 eV on Ti), with HSE06 for the gap that is marked so", "program": "dft", "known_error": "Layers with moments or a Hubbard U are all but untested against measurement, and in our tests of r²SCAN+rVV10 on others its exfoliation energies lay within the wide scatter of measurements for three crystals and 35% under the one measurement for a fourth, the gaps of 11 monolayers were on average a fifth narrower than tunnelling spectra give on a substrate (which itself narrows them), and the ionisation energies of three dichalcogenides were within 0.15 eV of the usual values on a substrate, so that with the narrow gaps their affinities came out 0.4 to 0.6 eV too large, while wide-gap BN's ionisation energy was 1.5 eV too small. Those tests were all without HSE06."}, "notes": ["The layer's gap and levels depend on the Hubbard U, and on the program: in our tests on three such layers, two programs' gaps differed by 0.03 to 0.5 eV.", "The layer's values leave out spin–orbit coupling.", "The layer was relaxed with about 14 Å of vacuum between its images, keeping its symmetry, and wasn't tested for distortions or unstable vibrations. Its cell is converged to about 0.3% by its stress, with any steps made between relaxations in fixed cells.", "The space group and the ground state are the bulk crystal's, as are the sizes of the errors in the later notes, though their warnings about the method hold for the layer too.", "The remaining notes are on the crystal's structure and ground state.", "In our tests on five chlorides and bromides, the gap in r²SCAN with a U was up to 1.5 eV too narrow. We have tested no fluoride, whose gap may be several eV too narrow."], "caution": "Some of these results are doubtful; see the notes after them.", "values": {"exfoliation_energy_meV_per_Å2": 18.4, "exfoliation_energy_meV_per_atom": 51, "layer_band_gap_eV": 2.55, "layer_gap_is_direct": true, "layer_valence_top_at": "M", "layer_conduction_bottom_at": "M", "layer_band_gap_hse06_eV": 3.33, "layer_ionisation_energy_eV": 6.59, "layer_electron_affinity_eV": 4.04, "layer_magnetic_order": "none", "layer_thickness_between_outermost_nuclei_Å": 4.95, "layer_strain_when_freed_percent": 0.7, "layer_spacing_in_the_crystal_Å": 5.97, "shortest_contact_between_layers_Å": 3.27}, "structure": {"free_layer": {"layer_group_in_its_standard_setting": "p-3m1", "cell": {"a": 5.42, "b": 5.42, "gamma": 120.0}, "columns": ["element", "x", "y", "height_Å"], "atoms": [["Ga", 0.3333, 0.6667, -2.476], ["Ga", 0.6667, 0.3333, 2.476], ["Ti", 0.0, 0.0, 0.0], ["F", 0.1628, 0.3256, -1.088], ["F", 0.1628, 0.8372, -1.088], ["F", 0.6744, 0.8372, -1.088], ["F", 0.3256, 0.1628, 1.088], ["F", 0.8372, 0.1628, 1.088], ["F", 0.8372, 0.6744, 1.088]], "relaxed_in": "r²SCAN+U+rVV10 (U = 1.4 eV on Ti)"}, "bulk_crystal": {"cell": {"a": 5.381, "c": 5.969}, "sites": [["Ga", "2d", "1/3", "2/3", 0.4153], ["Ti", "1a", 0, 0, 0], ["F", "6i", 0.1635, 0.8365, 0.1825]], "relaxed_in": "r²SCAN+U+rVV10 (U = 1.4 eV on Ti)", "starting_structure": "a calculated one from the Alexandria database"}}, "ground_state": {"method": "r²SCAN+U+rVV10", "program": "dft", "energy_above_hull_meV_per_atom": 181, "magnetic_order": "none"}, "notes_on_the_results": {"notes": ["Where the edges lie is less sure than the gap, since other valleys may come close.", "In HSE06, by the DFT code, at the same positions and without spin–orbit coupling, the layer's gap is 3.33 eV, direct or nearly so. The crystal's gap in HSE06 is 1.23 eV.", "The shortest contact between the crystal's layers is Ga–Ga, which may be partly a chemical bond, unlike those in the van der Waals crystals of our tests.", "The remaining notes are on the crystal's structure and ground state.", "The crystal's relaxation moved far from the starting structure."]}, "run_times": {"this_property": ["r²SCAN+U+rVV10 single point, 7 runs (9 atoms): from 8 s (36 k-points, cell with vacuum) to 20 s (252 k-points) on 4 vCPUs (AMD EPYC), summing to 89 s.", "r²SCAN+U+rVV10 single point (9 atoms, 252 k-points): 8 s on 16 vCPUs (AMD EPYC).", "r²SCAN+U+rVV10 relaxation in a fixed cell, 3 runs (9 atoms, 36 k-points, cell with vacuum, 4 steps): 12 to 17 s each on 4 vCPUs (AMD EPYC), summing to 43 s.", "r²SCAN+U+rVV10 single point with band energies (9 atoms, 25 k-points, bands at 34 k-points, cell with vacuum): 8 s on 16 vCPUs (AMD EPYC).", "r²SCAN+U+rVV10 single point with band energies (9 atoms, 25 k-points, bands at 20 k-points, cell with vacuum): 19 s on 4 vCPUs (AMD EPYC).", "HSE06 single point with band energies, 2 runs (9 atoms): 16 s (5×5×5 k-mesh, bands at 3 k-points) and 20 s (36 k-points, bands at 2 k-points, cell with vacuum) on 16 vCPUs (AMD EPYC).", "Together these used 24 vCPU-minutes."]}}